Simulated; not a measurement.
{"formula": "GaS", "space_group": "P6_3/mmc", "property": "the cohesive energy", "method": {"name": "diffusion Monte Carlo on cohesion, starting from the crystal as relaxed in r²SCAN+rVV10", "program": "QMCPACK 4.4.0; Quantum ESPRESSO 7.5", "as_run": ["QMCPACK calculated the energy by diffusion Monte Carlo, with the nodes of LDA's orbitals, for the structure that r²SCAN+rVV10 relaxed, and moved no atom."], "by_quantity": ["cohesive energy: diffusion Monte Carlo"], "in_general": "Fixed-node diffusion Monte Carlo on LDA's orbitals with ccECP pseudopotentials, extrapolated from two supercells and two time steps, without vibrations or spin–orbit coupling. In our tests this set-up missed twelve simple crystals' measurements without zero-point energy (Goldzak et al., 2022) by 0.05 eV per atom on average and 0.12 at most. r²SCAN's average was 0.06. This set-up missed some compounds of Ti or later groups' metals by up to 0.8. Quantum ESPRESSO gives the crystal's orbitals and size corrections, and QMCPACK its energy. The free atoms are QMCPACK's on PySCF's orbitals, or PySCF's alone for H, Li, Be, Na and Mg. Our own scripts extrapolate the energies.", "caveats": ["In our tests, compounds of Ga, Ge, In, Sn, Pb and Bi, whose pseudopotentials have the outer d shell in the core, were bound from 0.5 eV too strongly to 1.2 too weakly for each such atom, so the cohesive energy of GaS may be off by up to 0.60 eV per atom, beyond its error.", "Spin–orbit coupling, which is left out, lowers the free atoms by about 0.05 eV per atom, by measured or calculated levels, so the cohesive energy of GaS is too high by up to about that much, here and in a functional alike.", "The error is that of the walks' statistics and of the extrapolation from two supercells to an endless crystal, with an allowance for the fixed nodes and the pseudopotentials. That allowance, 0.06 eV per atom, mostly cancels between two forms of one formula. But a run scatters by about 0.02, or about its statistical error where that is larger, and such scatter doesn't cancel."]}, "notes": ["QMCPACK calculated the energy by diffusion Monte Carlo, with the nodes of LDA's orbitals, for the structure that r²SCAN+rVV10 relaxed, and moved no atom.", "The error is that of the walks' statistics and of the extrapolation from two supercells to an endless crystal, with an allowance for the fixed nodes and the pseudopotentials. That allowance, 0.06 eV per atom, mostly cancels between two forms of one formula. But a run scatters by about 0.02, or about its statistical error where that is larger, and such scatter doesn't cancel. The statistical error is a chosen aim, which longer walks would lower."], "values": {"cohesive_energy_by_diffusion_Monte_Carlo_in_eV_per_atom": 3.78, "correction_by_diffusion_Monte_Carlo_to_the_cohesive_energy_in_eV_per_atom": null}, "structure": {"cell": {"a": 3.579, "c": 15.565}, "sites": [["Ga", "4f", "1/3", "2/3", 0.1717], ["S", "4f", "1/3", "2/3", 0.6029]], "relaxed_in": "r²SCAN+rVV10", "starting_structure": "a measured one from the Crystallography Open Database"}, "notes_on_the_results": {"notes": ["Cohesive energy by diffusion Monte Carlo: 3.78 ± 0.07 eV per atom, from free atoms with the same pseudopotentials, without zero-point motion.", "r²SCAN+rVV10 itself gives 3.83 eV per atom. The difference, −0.05, doesn't count as a correction, since this set-up may have a larger error for such a compound.", "The walks were in supercells of 24 and 72 atoms at a time step of 0.025 Ha⁻¹, and in the smaller at 0.05 too. Their cohesive energies were first corrected in LDA, by −0.014 and −0.034 eV per atom for their k-points, and by −0.227 and −0.076 for their size, after Kwee, Zhang and Krakauer (2008). The extrapolation to an endless crystal then changes the larger's by +0.006, and that to no time step by +0.031. The walks' statistics alone give an error of 0.022. In our tests, compounds of Ga, Ge, In, Sn, Pb and Bi, whose pseudopotentials have the outer d shell in the core, were bound from 0.5 eV too strongly to 1.2 too weakly for each such atom, so the cohesive energy of GaS may be off by up to 0.60 eV per atom, beyond its error. Spin–orbit coupling, which is left out, lowers the free atoms by about 0.05 eV per atom, by measured or calculated levels, so the cohesive energy of GaS is too high by up to about that much, here and in a functional alike."], "on_the_method": {"uncertainty_of_the_calculation": {"cohesive energy": "0.07 eV per atom"}}}, "run_times": {"this_calculation": ["Quantum ESPRESSO, LDA ground states without and with the KZK finite-size correction (8 atoms, 72 k-points, 110 Ry cutoff): 19 s on 16 vCPUs (AMD EPYC)."]}}